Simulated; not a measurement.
{"formula": "SrZrO3", "space_group": "Imma", "property": "quasiparticle band gap", "method": {"name": "G₀W₀ from r²SCAN, without phonons or spin–orbit coupling, but for the values that name the coupling", "program": "dft", "known_error": "In our tests on 47 oxides of early transition metals, G₀W₀ from r²SCAN was nearly always too wide: by 0.3 eV on average against ten band gaps, and by 1.2 against 37 edges of absorption. With Ti, V or Cr that is probably partly because our basis is incomplete."}, "notes": ["For the gap with spin–orbit coupling, each band edge is moved as the coupling moves it in r²SCAN.", "Excitons absorb light below this gap: by some tens of meV in a covalent semiconductor, by up to several tenths of an eV in an oxide, and by 1 to 4 eV where molecular ions or separate groups, such as NO₂⁻ or VO₄³⁻, hold them.", "The DFT code gives the quasiparticle levels, and our own scripts extrapolate them in plane waves and k-points and interpolate them onto a denser mesh of k-points.", "Coordinates of k are in the reciprocal axes of the conventional cell."], "structure": {"cell": {"a": 5.825, "b": 8.181, "c": 5.843}, "sites": [["Sr", "4e", 0, 0.25, 0.4895], ["Zr", "4a", 0, 0, 0], ["O", "4e", 0, 0.25, 0.9179], ["O", "8g", 0.25, 0.0451, 0.25]], "relaxed_in": "r²SCAN", "starting_structure": "a calculated one from the Materials Project"}, "values": {"band_gap_eV": 5.73, "gap_type": "indirect", "valence_top_at": "zone-boundary point k = (0, 1, 0)", "conduction_bottom_at": "Γ", "least_direct_gap_eV": 5.9, "least_direct_gap_at": "Γ", "numerical_error_eV": 0.08, "quasiparticle_weight_at_valence_top": 0.77, "quasiparticle_weight_at_conduction_bottom": 0.82, "gap_between_the_same_states_in_r²SCAN_eV": 4.14, "gap_between_the_same_states_with_bare_exchange_eV": 14.3, "band_gap_with_spin_orbit_eV": 5.72, "least_direct_gap_with_spin_orbit_eV": 5.89}, "ground_state": {"method": "r²SCAN", "program": "dft", "energy_above_hull_meV_per_atom": 0, "band_gap_eV": 4.15, "magnetic_order": "none"}, "notes_on_the_results": {"notes": ["On 45 k-points, with the screening and the empty bands cut off at 100 eV, G₀W₀'s gap is an unconverged 5.34 eV. Extrapolating the mesh, from 16 and 45 points, changes that by 0.00 eV. Extrapolating the basis, by runs with harder PAW files and cutoffs of up to 260 eV on a coarser mesh, and by a remainder that is fitted to higher cutoffs in small cells, changes it by +0.38 eV. The numerical error is about ±0.08 eV, mostly from the basis.", "Spin–orbit coupling changes r²SCAN's gap by under 0.02 eV."]}, "run_times": {"this_property": ["G₀W₀@r²SCAN quasiparticle energies with their ground state, 6 runs (10 atoms): from 10 s (4 k-points, 356 bands, 100 eV screening cutoff) to 61 s (4 k-points, 1,366 bands, 260 eV screening cutoff) on 4 vCPUs (Intel Xeon), summing to 2.9 min.", "r²SCAN single point with band energies, 2 runs (10 atoms, 4×4×4 k-mesh): 8 s (bands at 14 k-points) and 8 s (bands at 1 k-point) on 4 vCPUs (Intel Xeon).", "r²SCAN+SOC single point with band energies (10 atoms, 4×4×4 k-mesh, with a search for the band edges over many further k-points): 18 s on 16 vCPUs (Intel Xeon).", "Together these used 18 vCPU-minutes."]}}